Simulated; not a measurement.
{"title": "Diffusion of Si through Ti₂N, by Ti vacancies", "series": ["Guests in Ti₂N, on the Ti site", "Si in conducting nitrides, on a metal's site"], "method": "Plane-wave PAW DFT in our DFT code, in a neutral periodic cell of the ideal crystal, of fixed size, at 0 K, with no zero-point energy or spin–orbit coupling. The learned potential PET-MAD-S 1.6 proposed starting structures, and gives none of the values. r²SCAN relaxed them with quicker settings: a 2×2×2 k-mesh, a smearing of 0.2 eV, coarser grids, larger cores for a host's late metals, and plane waves that fade out around 390 eV. r²SCAN's energies are single points at those structures, on a 6×6×6 mesh (interpolated from a coarser one) with that cutoff at 510 eV and a search for lower electronic and magnetic states, and are extrapolated from a smearing of 0.1 eV to none. PBEsol, RPBE and optB86b-vdW gave single points on the coarse mesh, with spin only where r²SCAN has moments and with those structures stretched to each one's own lattice, and take r²SCAN's correction for the mesh. HSE06 did likewise at r²SCAN's lattice, for r²SCAN's lowest form and highest saddle alone, though a hybrid on so coarse a mesh is unreliable in a conductor.", "search": "The potential found 14 forms and tried 73 paths between them. r²SCAN then made 15 relaxations, screened the saddles that could matter by single points, and made 9 climbing-image elastic bands, from bent starts. No saddle's vibrations were calculated. The search allows one vacancy, within 5.2 Å of the guest, and at most one host atom on a wrong site, so it leaves out clusters of vacancies. This is diffusion through the perfect lattice, while in a real film grain boundaries are often much faster.", "definitions": "The migration barrier is the highest saddle of the lowest path found on which the guest can travel without end, over the defect's lowest form. The pair has to travel as a whole, so the vacancy must also get round the guest, or leave it and come back. A binding energy is positive where the two attract. The activation energies are the highest saddle over the lone guest on its site, with and without the cost of making the vacancy, and hold at low temperature while few guests are paired. But where a vacancy costs less than the binding energy, most guests on these sites are paired in equilibrium, so the one with equilibrium vacancies counts from the pair, and equals the migration barrier. Clusters aren't allowed for. A guest that prefers another sort of site has to pay that difference too. A removed host atom goes to a reservoir at either of two limits. Each is where the host meets that pure element (hexagonal close-packed Ti; N₂ gas) or, if that comes first, where the other element's vacancies cost nothing. Each method has its own limits, which are named as in r²SCAN. These are outer bounds, which ignore antisites, the host's other compounds and any that the guest would form. A relaxation volume is by how much the defect would swell the crystal at a fixed shape (which the bulk modulus also assumes), and directions are on the conventional cell's three axes.", "known_errors": "Against measurements, the main method's activation energies with equilibrium vacancies, taken at a pure element's chemical potential or midway between the two and not at these records' narrower limits, were 51% off on average (2.25 eV, and at worst 101% too high, for Mo in MoSi₂) for 10 cases in TiC, ZrC, NbC, NiAl, MoSi₂, TiSi₂, CoSi₂ and TiN, and 9 were too high. That misses our mark for the values. The other functionals erred alike. The cell's size and the search's limits explain a part. The rest, which wasn't tested, is probably that real samples are off stoichiometry, and diffuse by clusters of defects or along boundaries. So diffusion in a real film may be many decades faster. The barrier wasn't checked apart from the other terms. In tests, a final mesh 1.6 times as dense moved 9 barriers by 0.01 eV on average (0.4% of their size, and 0.03 eV at most), and 21 vacancies' formation energies by 0.03 eV on average (1.4% of their size, and 0.13 eV at most). Cells of twice the size moved 14 barriers by 0.09 eV on average (3.0% of their size, and 0.39 eV at most), and 12 vacancies' formation energies by 0.07 eV on average (2.3% of their size, and 0.29 eV at most). VASP in our DFT code's place moved 7 barriers by 0.01 eV on average (0.3% of their size, and 0.02 eV at most), and 4 vacancies' formation energies by 0.01 eV on average (0.3% of their size, and 0.02 eV at most). The search can miss a lower path or form. Of 53 routes that a test searched again, twice as hard and with other potentials, 4 ended with a saddle or a resting form over 0.1 eV lower, and 2 with one that much higher, by up to 23% of the barrier. Binding energies are less sure in proportion. The denser mesh moved 7 of them by 0.03 eV on average (9% of their size, and 0.06 eV at most), and the larger cells moved 10 by 0.04 eV (10%, and 0.14 eV at most).", "host": {"name": "Ti₂N", "structure": "anti-rutile", "space_group": "P4_2/mnm (136)", "r²SCAN lattice constants, Å": [4.935, 4.935, 3.023], "r²SCAN bulk modulus, GPa": 217, "supercell": "96 sites, at least 11.57 Å from their images", "formation energy, eV per atom": {"r²SCAN": -1.47, "PBEsol": -1.47, "RPBE": -1.18, "optB86b-vdW": -1.45}, "r²SCAN chemical potentials, in eV from the pure elements'": {"Ti-rich": {"Ti": 0.0, "N": -4.4}, "N-rich": {"Ti": -2.2, "N": 0.0}}}, "values": {"migration barrier, eV": {"r²SCAN": 2.26, "PBEsol": 2.26, "RPBE": 2.06, "optB86b-vdW": 2.15, "HSE06": 2.32}, "vacancy's formation energy, eV": {"against pure Ti": {"r²SCAN": 3.86, "PBEsol": 4.1, "RPBE": 3.46, "optB86b-vdW": 3.94}, "Ti-rich": {"r²SCAN": 3.86, "PBEsol": 4.1, "RPBE": 3.46, "optB86b-vdW": 3.94}, "N-rich": {"r²SCAN": 1.66, "PBEsol": 1.89, "RPBE": 1.69, "optB86b-vdW": 1.76}}, "activation energy with equilibrium vacancies, eV": {"Ti-rich": {"r²SCAN": 5.59, "PBEsol": 5.86, "RPBE": 5.08, "optB86b-vdW": 5.6}, "N-rich": {"r²SCAN": 3.39, "PBEsol": 3.65, "RPBE": 3.31, "optB86b-vdW": 3.43}}, "binding energy of the lowest pair, eV": {"r²SCAN": 0.53, "PBEsol": 0.5, "RPBE": 0.44, "optB86b-vdW": 0.48}, "activation energy at a fixed concentration of vacancies, eV": {"r²SCAN": 1.73, "PBEsol": 1.76, "RPBE": 1.62, "optB86b-vdW": 1.66}, "r²SCAN binding energy of a pair 4.66 Å apart, partly with the quicker settings, eV": 0.03, "the path's highest hop that moves the guest": {"in which": "an atom of Ti moves 2.76 Å and the guest moves 1.45 Å", "its top over the lowest pair, eV": {"r²SCAN": 2.18, "PBEsol": 2.23, "RPBE": 1.98, "optB86b-vdW": 2.12}}, "directions": "That barrier is for travel in all three dimensions.", "agreement": "r²SCAN, PBEsol, RPBE and optB86b-vdW put the migration barrier from 2.06 to 2.26 eV, a spread of 9% of r²SCAN's value."}, "rates": {"about": "Each is log₁₀ of a rate in s⁻¹, as ν exp(−E/kT) with that functional's energy. ν is 5.1 THz, the frequency in a sine-shaped well of the limiting hop's r²SCAN height, length and mass. That leaves out the entropy and the number of equivalent hops, which can add two or more decades, and an error of 0.1 eV is 0.75 decades at 400 °C.", "one pair's passages over the highest saddle": {"100 °C": {"r²SCAN": -17.8, "PBEsol": -17.8, "RPBE": -15.1, "optB86b-vdW": -16.3}, "400 °C": {"r²SCAN": -4.2, "PBEsol": -4.2, "RPBE": -2.7, "optB86b-vdW": -3.4}, "800 °C": {"r²SCAN": 2.1, "PBEsol": 2.1, "RPBE": 3.0, "optB86b-vdW": 2.6}}}, "the lowest form, in r²SCAN": {"form": "The guest is on a site of Ti, 0.47 Å from its centre. Empty site: Ti (2.4 Å from the guest).", "guest's nearest atoms' distances, Å": {"N": [1.84, 1.84]}, "guest's moment, μB": 0.0, "relaxation volume, Å³": -4.0, "atoms around the guest (x y z from it, Å)": "N 0.75 0.75 -1.49; N 0.75 0.75 1.50; N -1.87 -1.87 0.01; Ti -0.77 2.12 -1.50; Ti 2.12 -0.77 -1.50; Ti -0.77 2.12 1.51; Ti 2.12 -0.77 1.51; Ti -0.34 -0.34 -3.05; Ti -0.34 -0.35 3.06; Ti -2.75 -0.77 -1.46; Ti -0.77 -2.75 -1.46; Ti -2.75 -0.77 1.48; Ti -0.77 -2.75 1.48"}, "the highest saddle, in r²SCAN": {"on a hop in which": "an atom of Ti moves 2.78 Å", "that atom's nearest atoms' distances, Å": {"N": [1.95, 2.4]}, "guest's nearest atoms' distances, Å": {"N": [1.89, 2.18]}, "guest's moment, μB": 0.0, "relaxation volume, Å³": -2.5, "atoms around the guest (x y z from it, Å)": "N -1.40 -1.26 -0.21; N 1.19 1.32 1.27; Ti -0.37 -2.22 1.35; Ti -2.33 -0.15 1.32; N 1.30 1.67 -1.75; Ti -2.16 -0.06 -1.74; Ti 0.12 0.25 2.77; Ti 1.38 -0.17 -2.42; Ti -0.36 -2.23 -1.71; Ti 2.57 -0.20 1.30; Ti -0.36 2.68 1.30; Ti 2.18 2.32 -0.19; Ti -0.37 2.70 -1.71; Ti 2.10 -2.60 -0.23; N -1.38 -1.18 2.85"}, "path": {"about": "Energies here are r²SCAN's with the quicker settings, over form A, which is the lowest with the final ones. These hops can be repeated without end, and each round advances the guest by 2.47 Å along [0 1 0] on average.", "forms": {"A": {"energy, eV": 0.0, "form": "The guest is on a site of Ti, 0.47 Å from its centre. Empty site: Ti (2.4 Å from the guest)."}, "B": {"energy, eV": 0.08, "form": "The guest lies off the sites, 1.43 Å from the nearest. Empty sites: Ti (1.4 Å from the guest), Ti (1.6 Å from the guest)."}, "C": {"energy, eV": 0.2, "form": "The guest is on a site of Ti, 0.32 Å from its centre. Empty site: Ti (3.3 Å from the guest)."}, "D": {"energy, eV": 0.29, "form": "The guest is on a site of Ti, 0.41 Å from its centre. Empty site: Ti (2.7 Å from the guest)."}}, "hops": [{"from": "B", "to": "C", "in which": "an atom of Ti moves 2.76 Å and the guest moves 1.45 Å", "top, eV": 2.14}, {"from": "C", "to": "D", "in which": "an atom of Ti moves 2.78 Å", "top, eV": 2.2}, {"from": "D", "to": "B", "in which": "the guest moves 1.33 Å", "top, eV": 0.31}]}, "run_times": ["r²SCAN relaxation of the perfect supercell, in our DFT code (96 atoms): 59 s on 16 vCPUs (AMD EPYC).", "r²SCAN single points at the full cutoff, on the fine mesh with a search for lower electronic states, and on the coarse mesh, in our DFT code, 8 runs (95 to 96 atoms): 547 to 1,279 s each on 16 vCPUs (AMD EPYC, Intel Xeon).", "single points in PBEsol, RPBE, optB86b-vdW, in our DFT code, 4 runs (95 to 96 atoms): 85 to 750 s each on 8 vCPUs (AMD EPYC).", "relaxations of a reference crystal or molecule in each functional, in our DFT code, 8 runs (2 to 8 atoms): 6 to 43 s each on 8 vCPUs (AMD EPYC).", "a search for forms and paths with the learned potential PET-MAD-S 1.6, which only proposes structures (95 atoms): 1,225 s on 8 vCPUs (AMD EPYC).", "a stretch of the search for the lowest path, which is many r²SCAN relaxations and elastic bands, in our DFT code, 2 runs (95 atoms): 1,402 to 3,325 s each on 16 vCPUs (AMD EPYC).", "single points in HSE06, in our DFT code (95 atoms): 39 s on one H200.", "a search for single sites' forms with the learned potential PET-MAD-S 1.6, which only proposes structures, 2 runs (95 to 96 atoms): 102 to 418 s each on 4 vCPUs (AMD EPYC).", "r²SCAN relaxations of one site, in our DFT code, 2 runs (95 to 96 atoms): 89 to 261 s each on 8 vCPUs (AMD EPYC)."]}